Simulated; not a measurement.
{"formula": "Ti6Si2B", "space_group": "P-62m", "property": "electron–phonon coupling and superconductivity", "method": {"name": "Harmonic phonons and their coupling to the electrons by linear response in r²SCAN, without spin–orbit coupling, and then the isotropic Eliashberg equations, with an assumed μ* of 0.13, the conventional value (arXiv:cond-mat/9604124), which we take at the phonons' root mean square energy", "program": "dft", "known_error": "In our tests on 39 superconductors it gave 0.3 to 5.5 times the measured transition temperature, and typically 1.3 times, on 20 its λ was typically 1.5 times the value inferred from experiment, and a few metals that hardly superconduct, or don't, got transitions of up to 12 K."}, "notes": ["The mesh of phonons stands for a supercell 13 Å wide. The electrons' smearing of 0.4 eV, with which the phonons were calculated, can hide a weak charge-density wave. For the sums over the Fermi surface, the phonons and their coupling were interpolated onto a much denser mesh.", "A transition temperature of zero means that none was found down to 0.1 K."], "caution": "Some of these results are doubtful; see the notes after them.", "values": {"electron_phonon_coupling_lambda": 0.2, "lambda_by_the_element_that_moves": {"Ti": 0.15, "Si": 0.04, "B": 0.01}, "three_lowest_branches_share_of_lambda_percent": 22, "most_strongly_coupled_share_of_the_zone_that_gives_half_of_lambda_percent": 45, "superconducting_temperature_K": 0.0, "superconducting_temperature_at_other_mu_star_K": {"0.10": 0, "0.16": 0}, "superconducting_temperature_anisotropic_K": 0.0, "sommerfeld_coefficient_with_phonon_enhancement_mJ_per_K2_per_mol_of_formula_units": 12, "states_of_both_spins_at_fermi_level_per_eV_per_atom": 0.49, "plasma_energy_eV": 3.0, "root_mean_square_fermi_speed_1e6_m_per_s": 0.32, "coupling_weighted_logarithmic_mean_phonon_energy_meV": 29, "coupling_weighted_root_mean_square_phonon_energy_meV": 33, "lambda_times_mean_square_phonon_energy_meV2": 220, "phonon_energy_below_which_half_of_lambda_lies_meV": 29, "highest_phonon_energy_meV": 79}, "structure": {"cell": {"a": 6.771, "c": 3.305}, "sites": [["Ti", "3f", 0.2386, 0, 0], ["Ti", "3g", 0.5998, 0, 0.5], ["Si", "2c", "1/3", "2/3", 0], ["B", "1b", 0, 0, 0.5]], "relaxed_in": "r²SCAN", "starting_structure": "a measured one from the Crystallography Open Database"}, "ground_state": {"method": "r²SCAN", "program": "dft", "energy_above_hull_meV_per_atom": 0, "magnetic_order": "none"}, "notes_on_the_results": {"notes": ["The density of states is averaged over much less than 0.1 eV, and a mean over that range differs from it.", "With an eighth of the points on the mesh for the Fermi surface, λ comes out within 1%. The full mesh's density of states is within 3% of the converged one. The phonons' own mesh wasn't refined."]}, "run_times": {"this_property": ["r²SCAN single point (9 atoms, 112 k-points): 7 s on 4 vCPUs (AMD EPYC).", "r²SCAN single point (9 atoms, 960 k-points): 4 s on 16 vCPUs (AMD EPYC).", "r²SCAN relaxation (9 atoms, 396 k-points, 3 steps): 11 s on 4 vCPUs (Intel Xeon 6975P-C).", "r²SCAN DFPT electron–phonon coupling with its ground state, Boltzmann resistivity and Eliashberg equations (9 atoms, 432 k-points, 16-point q-mesh, 5,488-point fine k- and q-mesh): 6.3 min on 60 vCPUs (Intel Xeon).", "Together these used 6.4 vCPU-hours."]}}